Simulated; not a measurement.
{"formula": "CeIrIn5", "space_group": "P4/mmm", "property": "magnetic ground state among collinear orders", "method": {"name": "r²SCAN", "program": "dft", "known_error": "On compounds of Ce, Yb and the actinides in our tests, it told rightly whether a magnet has a net moment or is an antiferromagnet in 29 of 41, and gave moments to 30 of 43 that have no magnetic order."}, "notes": ["The moments are spins alone, and a site's is that within a sphere whose radius is about 0.4 of its atom's shortest bond.", "The values with spin–orbit coupling rest on a further run, with no atom moved and the spins started along c. All the others leave it out. A small change in Ce's spin doesn't show that the coupling matters little.", "r²SCAN leaves the 4f electron of trivalent Ce at the Fermi level, which can make an insulator a metal. A partly filled 4f shell has several states in r²SCAN, and a calculation can end in one that is up to 0.1 eV per atom above the lowest.", "r²SCAN can give a metal moments that are too large, or that the real one lacks, and can choose the wrong order.", "The moment on Ce is the spin alone, without the orbital moment, which opposes the spin and is usually larger."], "caution": "Some of these results are doubtful; see the notes after them.", "structure": {"cell": {"a": 4.698, "c": 7.506}, "sites": [["Ce", "1a", 0, 0, 0], ["Ir", "1b", 0, 0, 0.5], ["In", "1c", 0.5, 0.5, 0], ["In", "4i", 0, 0.5, 0.3042]], "relaxed_in": "r²SCAN", "starting_structure": "a calculated one from the Materials Project"}, "values": {"magnetic_order": "antiferromagnetic", "kind_of_order_is_decided_in_this_method": true, "net_moment_μB_per_formula_unit": 0.0, "site_moments_μB": {"Ce": [0.95, -0.95]}, "with_spin_orbit": {"sizes_of_spin_moments_μB": {"Ce": 0.93}}, "without_it_on_the_same_k_points": {"sizes_of_spin_moments_μB": {"Ce": 0.95}}, "list_of_orders": [{"order": "the ground state's order (spins opposed in all of the Ce–Ce pairs at 4.70 Å and all at 7.51 Å)", "energy_meV_per_magnetic_atom": -10.6}, {"order": "spins opposed in half of the Ce–Ce pairs at 4.70 Å and all at 7.51 Å", "energy_meV_per_magnetic_atom": -5.9}, {"order": "spins opposed in all of the Ce–Ce pairs at 4.70 Å and none at 7.51 Å", "energy_meV_per_magnetic_atom": -5.1}, {"order": "spins opposed in none of the Ce–Ce pairs at 4.70 Å and all at 7.51 Å", "energy_meV_per_magnetic_atom": -0.9}, {"order": "parallel spins", "energy_meV_per_magnetic_atom": 0}]}, "measured": ["Measurements find no magnetic order (quoted by Kaczorowski et al., arXiv:1001.4607, 2010)."], "ground_state": {"method": "r²SCAN", "program": "dft", "energy_above_hull_meV_per_atom": 0}, "notes_on_the_results": {"notes": ["By their coarse meshes of k-points, the list's energies can be several meV off.", "Spins are opposed in all of the Ce–Ce pairs at 4.70 Å and in none at 6.64 Å. The spins form alternating (111) layers, 3.0 Å apart.", "This is the lowest state found from seven collinear starts. The list's distances and energies, per Ce, are from rougher runs with fewer k-points, on the structure relaxed from parallel spins. With the full k-points, and relaxed only where that promised a gain, this state lies 10.2 meV per Ce below parallel spins. Relaxing this order promised next to no gain, so its structure is the one to which the parallel start relaxed. The list leaves out further states, from +1.9 up."]}}